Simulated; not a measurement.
{"formula": "KClO3", "space_group": "P2_1/m", "property": "relaxed structure and ground state", "method": {"name": "r²SCAN+D4", "program": "dft", "in_general": "The crystal is relaxed with density functional theory in a plane-wave PAW code, using r²SCAN+D4, with spin. That is r²SCAN, a meta-GGA functional, with the D4 correction for dispersion forces. DFT starts from a learned potential's guess (PET-MAD or PET-OMat) where that lies near the starting structure, and from the starting structure too where the guess goes far. A few collinear magnetic orders are tried wherever a moment survives, and the relaxation keeps the starting symmetry unless such an order lowers it. All this is at 0 K, for perfectly ordered crystals, without zero-point energy, spin–orbit coupling or a Hubbard U. D4 adds an attraction between pairs of atoms, whose strength goes by their elements, their numbers of neighbours and their estimated charges, and a term for triples. For many elements the pairs' strength can change abruptly with the number of neighbours, which put steps of up to 40 meV per atom in the energies of their measured crystals as we scaled the cells. Such steps turned up with Be, Na, Mg, K, Ca, Cr, Mn, Fe, Co, Ni, Rb, Sr, Tc, Ru, Pd, In, Sn, Cs, Ba, Eu, Re, Os, Tl and Pb, though seldom with some of them. Smaller ones, of up to about 7 meV per atom, also turned up with some of the other elements, most often Mo and W."}, "notes": ["The dispersion term of r²SCAN+D4 can change abruptly with an atom's number of neighbours. As we scaled measured crystals' cells, this put steps of up to 12 meV per atom in the energies of some with K. We didn't check this crystal or its elements' references for such a step. One could make its cell and energy wrong."], "structure": {"cell": {"a": 4.625, "b": 5.541, "c": 6.806, "beta": 107.48}, "sites": [["K", "2e", 0.1501, 0.25, 0.2889], ["Cl", "2e", 0.4449, 0.25, 0.8272], ["O", "2e", 0.7822, 0.25, 0.8804], ["O", "4f", 0.336, 0.0341, 0.6951]], "relaxed_in": "r²SCAN+D4", "starting_structure": "a measured one from the Crystallography Open Database", "before_relaxation": {"space_group": "P2_1/m", "cell": {"a": 4.63, "b": 5.568, "c": 6.968, "beta": 108.37}, "sites": [["K", "2e", 0.1469, 0.25, 0.2914], ["Cl", "2e", 0.4465, 0.25, 0.8255], ["O", "2e", 0.7844, 0.25, 0.8835], ["O", "4f", 0.3399, 0.0361, 0.6943]]}}, "values": {"volume_Å3_per_atom": 16.64, "density_g_per_cm3": 2.45, "formation_energy_eV_per_atom": -0.847, "band_gap_eV": 5.93, "least_direct_gap_eV": 5.93, "magnetic_order": "none"}, "measured": ["Measured at an unlisted temperature: a = 4.630 Å, b = 5.568 Å, c = 6.968 Å and β = 108.37° (Acta Crystallographica B 37, 913, 1981; COD 2106873). The relaxed volume is 2.4% smaller. In the measured cell, the relaxed fractional coordinates put every atom within 0.03 Å of its measured place."], "notes_on_the_results": {"notes": ["Relaxed KClO₃: space group P2_1/m, 10 atoms in the primitive cell, 16.64 Å³ per atom, 2.45 g/cm³", "Neighbours: K has 9 O at 2.77 to 3.05 Å. Cl has 3 O at 1.49 Å. O1 has 1 Cl at 1.49 Å and 3 K (1 at 2.79 and 2 at 3.05 Å). O2 has 1 Cl at 1.49 Å and 3 K (1 at 2.77, 1 at 2.83 and 1 at 2.90 Å).", "Formation energy: −0.847 eV per atom, from bcc K (space group Im-3m), Cl₂ molecules and O₂ molecules.", "Magnetism: no moments survive from a start with parallel spins.", "Band gap (r²SCAN+D4): 5.93 eV, direct, at a point near k = (0.5, 0.3, −0.5). The valence bands are as high at a point near k = (0.5, 0.19, −0.5), to within 0.01 eV. Here k is in the reciprocal axes of the conventional cell."]}, "run_times": {"this_calculation": ["r²SCAN+D4 single point, 2 runs (10 atoms): 8 s (48 k-points, spin-polarised) and 8 s (240 k-points) on 4 vCPUs (AMD EPYC).", "r²SCAN+D4 relaxation (10 atoms, 48 k-points, 8 steps): 9 s on 4 vCPUs (AMD EPYC).", "r²SCAN+D4 single point with band energies (10 atoms, 60 k-points, bands at 129 k-points): 5 s on 16 vCPUs (AMD EPYC).", "r²SCAN+D4 single point with band energies (10 atoms, 60 k-points, bands at 44 k-points): 6 s on 4 vCPUs (AMD EPYC).", "Together these used 3.4 vCPU-minutes."]}}